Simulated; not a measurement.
{"formula": "Cr6AlGe", "space_group": "Pm-3", "property": "Bader charges", "method": {"name": "r²SCAN, with Bader's analysis of the density", "program": "our DFT code", "known_error": "In our tests on over 100 crystals, our DFT code's and VASP's mean charges of an element differed by 0.01 e in the median, and by about 0.3 e at most, in perchlorates, where our DFT code's match a calculation with all the electrons."}, "notes": ["A Bader charge is not an oxidation state: in a salt it's usually smaller, and in an alloy it also counts how the atoms share the space.", "Our own script averages the atoms' charges, and gives any maximum of the density on a bond between two like atoms of a non-metal or metalloid to those atoms.", "Electrons between the atoms, as in an electride, count as an atom's unless the density has a maximum there.", "The remaining notes are on the crystal's structure and ground state.", "r²SCAN puts the magnetic metals Cr, Fe and Co too low in energy beside many of their compounds, so one that has been made can seem unstable, most of all where that element is among its competing phases.", "r²SCAN can give a metal moments that are too large, or that the real one lacks, and can choose the wrong order."], "caution": "The crystal's structure or ground state is in some doubt; see the notes after the results.", "values": {"mean_charges_e": {"Cr": 0.08, "Al": 0.56, "Ge": -1.03}, "mean_basin_volumes_Å3": {"Cr": 12.8, "Al": 10.7, "Ge": 17.1}}, "structure": {"cell": {"a": 4.715}, "sites": [["Cr", "6f", 0.25, 0, 0.5], ["Al", "1a", 0, 0, 0], ["Ge", "1b", 0.5, 0.5, 0.5]], "relaxed_in": "r²SCAN", "starting_structure": "a guess, made by putting other elements into another crystal's structure, and relaxing or resizing it with learned potentials"}, "ground_state": {"method": "r²SCAN", "program": "our DFT code", "energy_above_hull_meV_per_atom": 99, "magnetic_order": "antiferromagnetic"}, "notes_on_the_results": {"notes": ["The remaining notes are on the crystal's structure and ground state.", "In its magnetic order, a distortion strains the crystal by up to 1.1%, which is averaged out in the structure that is given."]}, "run_times": {"this_property": ["Our DFT code, r²SCAN single point with Bader charges (8 atoms, 864 k-points, spin-polarised): 63 s on 16 vCPUs (AMD EPYC)."]}}